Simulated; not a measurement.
{"formula": "C9H13ClO4", "space_group": "P2_1", "property": "relaxed structure and formation energy", "method": {"name": "r²SCAN+rVV10", "program": "dft", "known_error": "On molecular and organic crystals with hydrogen in our tests, none with a Hubbard U, it put 14 formation energies 0.1 eV per atom below their measured enthalpies, and made volumes 5% too small, on average. Its competing phases and elements may have used any of our builds. Put on one zero, their energies agreed within 0.13 meV per atom in nine of ten, but about one magnetic run in fifty ended in another state."}, "notes": ["The hull is built from a list of measured and predicted phases of these elements, in the same method. Most of those were relaxed by a learned potential and then loosely by DFT, which in a few left the potential's cell as it was.", "The formation energy leaves out zero-point energy, which matters with so much hydrogen.", "The cohesive energy is relative to free atoms, and not to free molecules.", "An organic compound can lie far above the hull and still keep, since its bonds change only over high barriers.", "The groups are judged by their atoms' distances, and leave out bonds to metals.", "A label such as C1 counts that element's sites, in the structure's order.", "The formation energy is relative to graphite, H₂ molecules, O₂ molecules and Cl₂ molecules.", "Our list of phases has no other structure of this formula, so none was compared.", "In a crystal of molecules, the gap in r²SCAN+rVV10 was typically 35 to 45% narrower than by G₀W₀ in our tests."], "structure": {"cell": {"a": 9.318, "b": 4.566, "c": 11.52, "beta": 93.87}, "sites": [["C", "2a", 0.0732, 0, 0.2375], ["C", "2a", 0.0792, 0.3804, 0.7921], ["C", "2a", 0.124, 0.932, 0.3638], ["C", "2a", 0.197, 0.5798, 0.7635], ["C", "2a", 0.2095, 0.5141, 0.9576], ["C", "2a", 0.2725, 0.0659, 0.3908], ["C", "2a", 0.2715, 0.6665, 0.8608], ["C", "2a", 0.384, 0.9595, 0.3111], ["C", "2a", 0.3936, 0.8731, 0.8797], ["H", "2a", -0.001, 0.8753, 0.4918], ["H", "2a", 0.0875, 0.161, 0.7551], ["H", "2a", 0.1382, 0.3521, 0.154], ["H", "2a", 0.1317, 0.6935, 0.3721], ["H", "2a", 0.1432, 0.8825, 0.1808], ["H", "2a", 0.2123, 0.6454, 0.6752], ["H", "2a", 0.2644, 0.3039, 0.39], ["H", "2a", 0.3606, 0.048, 0.2238], ["H", "2a", 0.3708, 1.0316, 0.9471], ["H", "2a", 0.3837, 0.7207, 0.3054], ["H", "2a", 0.4142, 0.9912, 0.8003], ["H", "2a", 0.4911, 0.0307, 0.3428], ["H", "2a", 0.4923, 0.7606, 0.9106], ["O", "2a", 0.0226, 0.0388, 0.4409], ["O", "2a", 0.0775, 0.3042, 0.2177], ["O", "2a", 0.098, 0.3476, 0.9175], ["O", "2a", 0.2495, 0.5191, 0.061], ["Cl", "2a", 0.332, 0.9809, 0.5406]], "relaxed_in": "r²SCAN+rVV10", "before_relaxation": {"source": "a measured one from the Crystallography Open Database", "space_group": "P2_1", "cell": {"a": 9.644, "b": 4.776, "c": 11.568, "beta": 94.93}, "sites": [["C", "2a", 0.0711, 0, 0.24], ["C", "2a", 0.0749, 0.3836, 0.7943], ["C", "2a", 0.1208, 0.9273, 0.3647], ["C", "2a", 0.1929, 0.5676, 0.768], ["C", "2a", 0.202, 0.5078, 0.9614], ["C", "2a", 0.2639, 0.0571, 0.3969], ["C", "2a", 0.2652, 0.6449, 0.8652], ["C", "2a", 0.374, 0.9632, 0.3205], ["C", "2a", 0.3873, 0.8363, 0.8852], ["H", "2a", 0.011, 0.9064, 0.476], ["H", "2a", 0.085, 0.1997, 0.7584], ["H", "2a", 0.1251, 0.3342, 0.1754], ["H", "2a", 0.1291, 0.7233, 0.3713], ["H", "2a", 0.1358, 0.9168, 0.1888], ["H", "2a", 0.2129, 0.6207, 0.6939], ["H", "2a", 0.255, 0.261, 0.3904], ["H", "2a", 0.3451, 0.0078, 0.2412], ["H", "2a", 0.3632, 0.9911, 0.9325], ["H", "2a", 0.3871, 0.7646, 0.3282], ["H", "2a", 0.4131, 0.9048, 0.812], ["H", "2a", 0.4599, 0.0572, 0.3435], ["H", "2a", 0.4641, 0.736, 0.9239], ["O", "2a", 0.022, 0.021, 0.4408], ["O", "2a", 0.0721, 0.2936, 0.2245], ["O", "2a", 0.0923, 0.3568, 0.9198], ["O", "2a", 0.2396, 0.5146, 0.0645], ["Cl", "2a", 0.3182, 0.9725, 0.5455]]}}, "values": {"formation_energy_eV_per_atom": -0.397, "energy_above_hull_meV_per_atom": 193, "cohesive_energy_eV_per_atom": 4.56, "band_gap_eV": 4.07, "gap_is_direct": false, "least_direct_gap_eV": 4.08, "density_g_per_cm3": 1.5, "volume_Å3_per_atom": 9.06, "magnetic_order": "none", "covalent_groups_of_non_metals_per_formula_unit": {"C9H13ClO4": 1}, "dimensions_of_bonding": 0, "is_polar": true, "nearest_neighbours_Å": {"H–O": 0.98, "C–H": 1.08, "C–O": 1.22, "C–C": 1.34, "C–Cl": 1.82}, "neighbours": {"C1, C2 and C3": "1 H at 1.09 to 1.10 Å, 1 O at 1.41 to 1.45 Å and 2 C at 1.48 to 1.54 Å", "C4": "1 H at 1.08 Å and 2 C at 1.34 and 1.48 Å (C–C–C 110°)", "C5": "2 O at 1.22 and 1.34 Å and 1 C at 1.47 Å", "C6": "1 H at 1.09 Å, 2 C at 1.51 and 1.53 Å (C–C–C 113°) and 1 Cl at 1.82 Å", "C7": "3 C (1 at 1.34, 1 at 1.47 and 1 at 1.48 Å)", "C8 and C9": "3 H at 1.09 Å and 1 C at 1.48 to 1.51 Å", "H1 and H3": "1 O at 0.98 Å, facing 1 O at 1.72 to 1.74 Å (O–H···O 165 to 167°)", "H2, H4, H5, H6, H7, H8, H9, H10, H11, H12 and H13": "1 C at 1.08 to 1.10 Å", "O1 and O2": "1 H at 0.98 Å and 1 C at 1.41 to 1.43 Å", "O3": "2 C at 1.34 and 1.45 Å (109° apart)", "O4": "1 C at 1.22 Å", "Cl": "1 C at 1.82 Å"}, "lowest_mixture_of_other_formulas": [{"formula": "(H3O)Cl·3H2O", "space_group": "P2_1", "share_of_atoms": 0.518, "formation_energy_eV_per_atom": -1.045, "structure_is_by_analogy": true}, {"formula": "C", "share_of_atoms": 0.296}, {"formula": "CH4", "space_group": "I-43m", "share_of_atoms": 0.185, "formation_energy_eV_per_atom": -0.258, "structure_is_from": "the Materials Project"}], "energy_above_that_mixture_meV_per_atom": 193}, "measured": ["The calculation began from the structure of COD 1514172 (Chang et al., Journal of natural products, 2014, doi:10.1021/np400523k)."], "notes_on_the_results": {"notes": ["DFT reaches this structure both by itself and after a learned potential has taken the relaxation's first steps. No distortion of lower symmetry was looked for, except any that an order of spins or orbitals brings, so the crystal may be unstable against one.", "Its volume ends 8% smaller than in the measured structure from which it began. The calculation leaves out thermal and zero-point expansion.", "The strongest bonds, judged by their lengths, form separate C₉H₁₃O₄Cl groups, and the shortest contact between those is H–O at 1.72 Å. Between atoms other than H it is O–O at 2.68 Å.", "No moments survive from a start with parallel spins.", "The band gap is indirect, from the zone-boundary point k = (0, 0, 0.5) to the zone-boundary point k = (0.5, 0, −0.5). The least direct gap lies at the zone-boundary point k = (0.5, 0, −0.5). Here k is in the reciprocal axes of the conventional cell."]}, "run_times": {"relaxation_and_ground_state": ["The learned potential PET-MAD, first guess at the structure, which DFT may not use (54 atoms): 54 s on 4 vCPUs (AMD EPYC).", "r²SCAN+rVV10 single point, 2 runs (54 atoms, spin-polarised): 14 s (16 k-points) and 20 s (24 k-points) on 16 vCPUs (AMD EPYC).", "r²SCAN+rVV10 relaxation, 4 runs (54 atoms): from 14 s (16 k-points, 8 steps) to 35 s (16 k-points, 15 steps) on 16 vCPUs (AMD EPYC), summing to 98 s.", "r²SCAN+rVV10 single point with band energies, 2 runs (54 atoms, 24 k-points): 22 s (bands at 51 k-points) and 32 s (bands at 74 k-points) on 16 vCPUs (AMD EPYC).", "Together these used 53 vCPU-minutes."]}}